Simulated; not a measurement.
{"formula": "MgPtGa4", "space_group": "Cmcm", "property": "plasma frequency and Fermi velocity", "method": {"name": "r²SCAN", "program": "The DFT code and BoltzTraP2 26.3.1", "known_error": "In our tests on 28 metals, its plasma frequencies missed the measured ones by 13% in the median and were mostly too high, most of all in the magnets Fe and FeSn, at 1.7 and 2.6 times the measured."}, "notes": ["BoltzTraP2 interpolated the bands from 3234 irreducible k-points. The sums over the Fermi surface are at 300 K, without spin–orbit coupling. The plasma frequency is Drude's, unscreened. All electrons are taken to have one mean free path λ, which isn't calculated. Correlations that make electrons heavier are left out."], "values": {"plasma_frequency_eV": 5.41, "rms_fermi_velocity_1e5_m_per_s": 8.56, "resistivity_times_mean_free_path_1e-16_ohm_m2": 15.2, "lowest_plasma_frequency_eV": 4.39, "highest_plasma_frequency_eV": 6.38, "resistivity_times_mean_free_path_along_best_axis_1e-16_ohm_m2": 11.5, "resistivity_times_mean_free_path_along_worst_axis_1e-16_ohm_m2": 21.2}, "structure": {"cell": {"a": 3.784, "b": 14.298, "c": 7.783}, "sites": [["Mg", "4c", 0, 0.3712, 0.25], ["Pt", "4c", 0, 0.7347, 0.25], ["Ga", "4a", 0, 0, 0], ["Ga", "4c", 0, 0.5591, 0.25], ["Ga", "8f", 0, 0.1796, 0.0438]], "relaxed_in": "r²SCAN", "starting_structure": "a calculated one from the Alexandria database"}, "ground_state": {"method": "r²SCAN", "program": "dft", "energy_above_hull_meV_per_atom": 46, "magnetic_order": "none"}, "notes_on_the_results": {"notes": ["The plasma frequency is 6.38 eV along a, 5.27 along c and 4.39 along b, with a root mean square of 5.41. On their own k-mesh, these sums have 0.27 states per eV and atom at the Fermi level.", "The resistivity times λ is 11.5 × 10⁻¹⁶ Ω m² along a, 15.8 along c and 21.2 along b, with a harmonic mean of 15.2."]}, "run_times": {"this_property": ["r²SCAN single point with band energies, 10 runs (12 atoms, 270 k-points): from 11 s (bands at 81 k-points) to 50 s (bands at 1,617 k-points) on 16 vCPUs, summing to 4.9 min.", "BoltzTraP2, band interpolation and Boltzmann transport, 4 runs (12 atoms, 8 bands): from 15 s (81 irreducible k-points) to 27 s (1,205 irreducible k-points) on 4 vCPUs (AMD EPYC), summing to 80 s.", "BoltzTraP2, band interpolation and Boltzmann transport (12 atoms, 8 bands, 3,234 irreducible k-points): 43 s on 32 vCPUs (Intel Xeon).", "Together these used 1.8 vCPU-hours."]}}